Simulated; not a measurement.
{"material": "amorphous Hf₂La₂O₇ on GaAs", "family": "amorphous insulators on silicon, germanium and other cubic channels", "design": {"channel": "GaAs", "host": "Hf", "guest": "La", "share": 0.5, "nitrogen": 0}, "what": "one cell of amorphous Hf₂La₂O₇", "formula": "Hf18La18O63", "method": "Quenched from the melt with the learned potential PET-MAD, which also gave the vibrations, and relaxed with its cell in r²SCAN (our DFT code). The gap with vibrations is from one snapshot, so its difference from the gap at rest is noisy. A gap is at Γ. It passes over one filled level for every 20 anions, and up to as many empty ones that are spread over fewer than ten atoms. The optical permittivity is from r²SCAN in VASP.", "check_against_measurements": {"summary": "This method failed its check, against internal photoemission from one group on 12 channels and photoemission from seven groups on silicon. Between channels, a change in the insulator's conduction edge over the channel's valence edge was 0.68 eV off (root mean square), where 0.5 was allowed and predicting no change gives 0.70. A change of insulator was 0.69 eV off for electrons, against 0.64, and 0.87 for holes, against 0.92. Without silica, both were about twice as far off as predicting no change. Against internal photoemission, the conduction edges of insulators other than silica lay 0.5 eV too low on silicon, on average, and 0.5 eV too high on germanium. Barriers for holes were 0.7 eV too high on average, and Al₂O₃'s and HfO₂'s on silicon 0.9 to 2.3 eV too high. Nine of the alloy channels weren't compared, SiGe among them. The channel's gap, which the barrier for electrons subtracts, is unchecked, as are the density, the permittivity and the bonds.", "properties": {}}, "caveats": ["By our own rule, a cell is partly crystallised if its cations' strongest Bragg peak is over half a perfect crystal's. Glassy ones have 0.15 to 0.4 of it, and some lie between.", "The hybrid's gaps of these glasses can miss those of real films by about 2 eV either way. Silica's is 9.9 eV against a measured 8.9 (Afanas'ev and Stesmans, 2000)."], "quench_ps": 13.8, "partly_crystallised": false, "density_g_cm3": 7.095, "optical_permittivity_zz": 3.965, "gap_ev": {"r2scan": 4.035, "hse06": 5.081, "dielectric_dependent_pbe0": 5.845, "dielectric_dependent_pbe0_with_vibrations": 5.703}, "cations": {"Hf": {"anions_around": 5.778, "median_bond_angstrom": 2.081}, "La": {"anions_around": 6.444, "median_bond_angstrom": 2.474}}, "largest_force_left_ev_angstrom": 0.016, "structure_from_learned_potential": {"lattice_angstrom": [[11.629, 0.0, 0.0], [0.0, 11.629, 0.0], [0.0, 0.0, 11.629]], "sites_fractional": [["Hf", 0.0598, 0.0239, 0.0845], ["Hf", 0.2353, 0.0567, 0.2765], ["Hf", 0.575, 0.4581, 0.9104], ["La", 0.0021, 0.5964, 0.6926], ["La", 0.873, 0.575, 0.3795], ["O", 0.0641, 0.1494, 0.7399], ["O", 0.3019, 0.4307, 0.3118], ["Hf", 0.3799, 0.2814, 0.3569], ["O", 0.8444, 0.3624, 0.3757], ["O", 0.6655, 0.3634, 0.5307], ["O", 0.0896, 0.3911, 0.6565], ["O", 0.7068, 0.1862, 0.3316], ["O", 0.281, 0.6449, 0.3742], ["Hf", 0.0145, 0.3113, 0.7996], ["O", 0.2734, 0.9787, 0.798], ["O", 0.4087, 0.4229, 0.7747], ["O", 0.4009, 0.839, 0.0514], ["O", 0.3733, 0.1459, 0.9378], ["La", 0.2634, 0.4369, 0.9916], ["O", 0.4619, 0.4062, 0.0304], ["La", 0.7183, 0.7083, 0.9016], ["O", 0.8665, 0.4824, 0.5683], ["Hf", 0.3975, 0.6086, 0.748], ["O", 0.6478, 0.8785, 0.8227], ["La", 0.0411, 0.304, 0.3235], ["O", 0.5236, 0.3205, 0.2546], ["La", 0.9965, 0.955, 0.7981], ["La", 0.8398, 0.8484, 0.4895], ["O", 0.1225, 0.7602, 0.7852], ["O", 0.2866, 0.5935, 0.882], ["O", 0.3631, 0.9375, 0.3142], ["O", 0.1016, 0.703, 0.1821], ["O", 0.3035, 0.5928, 0.1194], ["O", 0.6024, 0.2937, 0.8413], ["O", 0.6116, 0.9682, 0.3144], ["La", 0.47, 0.9507, 0.8875], ["La", 0.2283, 0.7542, 0.0036], ["O", 0.7072, 0.2111, 0.0522], ["O", 0.5628, 0.0058, 0.0837], ["O", 0.3616, 0.1681, 0.2221], ["La", 0.5118, 0.2501, 0.6646], ["O", 0.3519, 0.3653, 0.5287], ["O", 0.8162, 0.6469, 0.7474], ["O", 0.5702, 0.5855, 0.7899], ["Hf", 0.4774, 0.8954, 0.1959], ["Hf", 0.9528, 0.7837, 0.141], ["La", 0.1343, 0.1138, 0.5543], ["O", 0.8537, 0.304, 0.7306], ["Hf", 0.1863, 0.5548, 0.2449], ["O", 0.1969, 0.9494, 0.1439], ["O", 0.8644, 0.6736, 0.0511], ["Hf", 0.3701, 0.5326, 0.4721], ["O", 0.1935, 0.3166, 0.8457], ["O", 0.7918, 0.0871, 0.837], ["O", 0.9874, 0.7126, 0.5205], ["O", 0.6426, 0.9368, 0.5451], ["O", 0.2225, 0.204, 0.391], ["La", 0.6821, 0.562, 0.6159], ["La", 0.7376, 0.0611, 0.1725], ["La", 0.1485, 0.7965, 0.4261], ["O", 0.1084, 0.4402, 0.1318], ["O", 0.7455, 0.4368, 0.9322], ["O", 0.0572, 0.5045, 0.3529], ["O", 0.9294, 0.2813, 0.9522], ["O", 0.2722, 0.5535, 0.6313], ["Hf", 0.2428, 0.8438, 0.6995], ["La", 0.5059, 0.8029, 0.4663], ["Hf", 0.7659, 0.2495, 0.8934], ["O", 0.5944, 0.599, 0.0162], ["O", 0.7079, 0.5014, 0.2565], ["O", 0.0158, 0.4799, 0.8677], ["O", 0.3104, 0.821, 0.5436], ["O", 0.852, 0.9195, 0.6728], ["O", 0.1046, 0.0889, 0.9393], ["O", 0.1074, 0.9289, 0.6244], ["O", 0.9747, 0.2165, 0.4938], ["O", 0.4743, 0.6321, 0.5792], ["O", 0.5196, 0.491, 0.3996], ["Hf", 0.8363, 0.3049, 0.553], ["Hf", 0.2368, 0.1428, 0.8393], ["Hf", 0.7022, 0.0042, 0.7122], ["La", 0.919, 0.4716, 0.0315], ["O", 0.7143, 0.7008, 0.4822], ["O", 0.3876, 0.7787, 0.7818], ["O", 0.8985, 0.7719, 0.3025], ["O", 0.5405, 0.0705, 0.734], ["O", 0.2967, 0.204, 0.6803], ["O", 0.0377, 0.8605, 0.9985], ["Hf", 0.661, 0.3694, 0.351], ["Hf", 0.6261, 0.0865, 0.4451], ["O", 0.7252, 0.147, 0.5816], ["Hf", 0.2586, 0.3796, 0.6816], ["O", 0.0903, 0.1467, 0.2006], ["La", 0.4993, 0.2126, 0.0789], ["La", 0.5105, 0.5591, 0.1902], ["O", 0.5212, 0.7491, 0.2686], ["O", 0.127, 0.9856, 0.3908], ["O", 0.4847, 0.1764, 0.4634], ["O", 0.9058, 0.9603, 0.1451]]}, "structure_after_r2scan": {"lattice_angstrom": [[11.277, -0.146, -0.102], [-0.146, 11.858, 0.102], [-0.102, 0.102, 11.767]], "sites_fractional": [["Hf", 0.0413, 0.0287, 0.088], ["Hf", 0.2098, 0.0605, 0.2888], ["Hf", 0.5703, 0.4568, 0.9012], ["La", 0.0181, 0.5889, 0.6918], ["La", 0.879, 0.5874, 0.3799], ["O", 0.0625, 0.1523, 0.7547], ["O", 0.2988, 0.4267, 0.3173], ["Hf", 0.3748, 0.2771, 0.3594], ["O", 0.8458, 0.3676, 0.3826], ["O", 0.6636, 0.3662, 0.531], ["O", 0.0922, 0.3901, 0.6629], ["O", 0.7063, 0.1863, 0.3331], ["O", 0.295, 0.6416, 0.3613], ["Hf", 0.019, 0.313, 0.808], ["O", 0.2636, 0.9847, 0.7813], ["O", 0.4233, 0.4301, 0.7652], ["O", 0.3736, 0.8466, 0.0503], ["O", 0.3854, 0.1375, 0.934], ["La", 0.2534, 0.4341, 0.9901], ["O", 0.4618, 0.4018, 0.024], ["La", 0.7274, 0.7123, 0.8954], ["O", 0.8727, 0.4867, 0.5678], ["Hf", 0.4001, 0.6184, 0.7378], ["O", 0.6437, 0.8823, 0.8325], ["La", 0.0373, 0.312, 0.3275], ["O", 0.5191, 0.3236, 0.2594], ["La", 0.9928, 0.9627, 0.8123], ["La", 0.8881, 0.8534, 0.517], ["O", 0.1205, 0.7527, 0.783], ["O", 0.2898, 0.5825, 0.8689], ["O", 0.3336, 0.932, 0.3032], ["O", 0.1096, 0.6914, 0.1669], ["O", 0.3098, 0.5831, 0.1108], ["O", 0.6008, 0.2941, 0.8373], ["O", 0.5925, 0.9714, 0.3201], ["La", 0.4631, 0.9501, 0.8871], ["La", 0.2217, 0.7375, 0.9782], ["O", 0.7019, 0.1996, 0.0501], ["O", 0.5486, 0.0052, 0.089], ["O", 0.3476, 0.1661, 0.2276], ["La", 0.518, 0.2445, 0.6609], ["O", 0.3615, 0.3661, 0.5268], ["O", 0.8279, 0.6382, 0.7514], ["O", 0.5748, 0.5957, 0.7875], ["Hf", 0.4573, 0.8963, 0.1935], ["Hf", 0.9653, 0.7877, 0.1393], ["La", 0.131, 0.1185, 0.5666], ["O", 0.8544, 0.3117, 0.735], ["Hf", 0.1922, 0.5511, 0.2382], ["O", 0.1314, 0.9327, 0.1898], ["O", 0.8694, 0.6755, 0.0562], ["Hf", 0.3772, 0.5317, 0.4663], ["O", 0.2068, 0.313, 0.844], ["O", 0.7941, 0.092, 0.8302], ["O", 0.0129, 0.709, 0.5228], ["O", 0.6564, 0.9412, 0.5426], ["O", 0.2107, 0.204, 0.3959], ["La", 0.6892, 0.5626, 0.6181], ["La", 0.7275, 0.0553, 0.1789], ["La", 0.1661, 0.7977, 0.388], ["O", 0.1059, 0.4318, 0.137], ["O", 0.7447, 0.4283, 0.9343], ["O", 0.0579, 0.5108, 0.3467], ["O", 0.9323, 0.2789, 0.9565], ["O", 0.2758, 0.55, 0.622], ["Hf", 0.228, 0.8477, 0.6872], ["La", 0.5422, 0.7956, 0.4531], ["Hf", 0.7638, 0.2467, 0.8959], ["O", 0.6006, 0.5951, 0.0068], ["O", 0.7171, 0.5005, 0.2499], ["O", 0.036, 0.4757, 0.8808], ["O", 0.2986, 0.82, 0.5396], ["O", 0.8422, 0.9011, 0.6966], ["O", 0.1247, 0.088, 0.9561], ["O", 0.0774, 0.9336, 0.635], ["O", 0.973, 0.2212, 0.5014], ["O", 0.4824, 0.6362, 0.5731], ["O", 0.533, 0.5043, 0.3947], ["Hf", 0.8378, 0.3106, 0.5595], ["Hf", 0.242, 0.1422, 0.8393], ["Hf", 0.6987, 0.0016, 0.7135], ["La", 0.9155, 0.4746, 0.0341], ["O", 0.7317, 0.7085, 0.4867], ["O", 0.3735, 0.7805, 0.7801], ["O", 0.9301, 0.7803, 0.306], ["O", 0.5345, 0.0625, 0.7292], ["O", 0.2999, 0.2084, 0.6787], ["O", 0.0421, 0.8649, 0.9932], ["Hf", 0.6627, 0.3762, 0.3519], ["Hf", 0.6255, 0.0885, 0.4465], ["O", 0.7202, 0.1537, 0.5867], ["Hf", 0.2688, 0.3811, 0.6801], ["O", 0.0684, 0.1465, 0.2058], ["La", 0.4926, 0.2131, 0.0843], ["La", 0.5187, 0.5631, 0.1796], ["O", 0.5232, 0.7549, 0.2534], ["O", 0.1197, 0.9886, 0.4153], ["O", 0.4797, 0.172, 0.4627], ["O", 0.8826, 0.9524, 0.1197]]}, "run_times": ["r²SCAN and HSE06 on the channel's crystal in our DFT code (8 atoms): 46 s on 16 vCPUs (Intel Xeon).", "melt, quench and vibrations of the glass with PET-MAD, 6 runs (99 atoms): 818 to 2,254 s each on 4 vCPUs (AMD EPYC, Intel Xeon).", "r²SCAN relaxation of the glass in our DFT code, 6 runs (99 atoms): 129 to 934 s each on 16 vCPUs (AMD EPYC, Intel Xeon).", "levels of the glass in our DFT code, once with HSE06 and twice with dielectric-dependent PBE0, 6 runs (99 atoms): 466 to 1,230 s each on 16 vCPUs (AMD EPYC, Intel Xeon).", "melt and quench of the insulator on the channel with PET-MAD, 10 runs (221 atoms): 683 to 1,491 s each on 16 vCPUs (AMD EPYC, Intel Xeon).", "r²SCAN relaxation of the stack in our DFT code, 10 runs (221 atoms): 325 to 814 s each on 16 vCPUs (AMD EPYC, Intel Xeon)."]}